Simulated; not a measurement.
{"formula": "Pb2OF2", "space_group": "P4_2/nmc", "property": "elastic stiffness", "method": {"name": "r²SCAN, from the stresses under strains of about 1% with the atoms relaxed, at 0 K", "program": "dft", "known_error": "In our tests of r²SCAN on semiconductors and insulators without moments, the bulk modulus was typically 6% from the measured one (167 crystals), and the shear modulus 4%, mostly too high (57)."}, "notes": ["The constants are the independent ones, in Voigt's notation, with x along a and y in the plane of a and b.", "The first three moduli are a polycrystal's, as Hill's means of Reuss's and Voigt's bounds, and they give the sound speeds and the Debye temperature. The hydrostatic bulk modulus is a single crystal's, in the limit of zero pressure. The minimum conductivity is Cahill's estimate of what vibrations alone would carry in the same solid fully disordered, at high temperature, and isn't the crystal's.", "An elastically stable crystal can still have unstable vibrations.", "The values leave out spin–orbit coupling.", "The remaining notes are on the crystal's structure and ground state.", "The gap in r²SCAN is typically 20 to 30% too narrow, by our tests.", "With spin–orbit coupling a gap in r²SCAN is usually too narrow, so it needn't be nearer the real one than the gap without."], "caution": "The crystal's structure or ground state is in some doubt; see the notes after the results.", "structure": {"origin_choice": 2, "cell": {"a": 8.199, "c": 5.726}, "sites": [["Pb", "8g", 0.25, 0.0263, 0.0575], ["O", "4d", 0.25, 0.25, 0.3362], ["F", "8f", 0.5387, 0.4613, 0.25]], "relaxed_in": "r²SCAN", "starting_structure": "a measured one from the Crystallography Open Database"}, "values": {"bulk_modulus_GPa": 33.4, "shear_modulus_GPa": 18.3, "young_modulus_GPa": 46.5, "poisson_ratio": 0.27, "elastically_stable": true, "elastic_constants_GPa": {"C11": 56.4, "C12": 20.7, "C13": 16.8, "C33": 81.8, "C44": 13.4, "C66": 22.1}, "density_g_per_cm3": 8.08, "hydrostatic_bulk_modulus_GPa": 33.1, "bulk_modulus_bounds_GPa": [33.1, 33.7], "shear_modulus_bounds_GPa": [17.5, 19.1], "universal_anisotropy_index": 0.48, "bulk_over_shear_modulus": 1.82, "young_moduli_along_x_y_z_GPa": [47.3, 47.3, 74.5], "linear_compressibilities_along_x_y_z_per_TPa": [11.3, 11.3, 7.58], "longitudinal_sound_speed_km_per_s": 2.67, "transverse_sound_speed_km_per_s": 1.51, "mean_sound_speed_km_per_s": 1.68, "debye_temperature_K": 186, "minimum_lattice_thermal_conductivity_W_per_m_K": 0.44}, "measured": ["Measured: density 8.16 g/cm³ (single crystal, measured density)."], "ground_state": {"method": "r²SCAN", "program": "dft", "energy_above_hull_meV_per_atom": 0, "magnetic_order": "none"}, "notes_on_the_results": {"notes": ["The remaining notes are on the crystal's structure and ground state.", "Learned potentials relaxed some other structures of this formula and put them higher, and DFT didn't calculate them, so one may still be lower."]}, "run_times": {"this_property": ["r²SCAN relaxation in a fixed cell for the elastic constants, 5 runs (20 atoms, 48 k-points): from 9 s (1 step) to 24 s (5 steps) on 16 vCPUs (AMD EPYC), summing to 82 s."]}}